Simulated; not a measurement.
{"formula": "NaMnPO4", "space_group": "Cmcm", "property": "effective masses", "method": {"name": "r²SCAN+U without spin–orbit coupling or phonons, as the bare bands' conductivity masses, averaged over each edge's carriers at 300 K", "program": "The DFT code and BoltzTraP2 26.3.1"}, "notes": ["A carrier's mass is the harmonic mean over directions.", "The distance to the next band is the least at one k-point, among the states within 0.1 eV of the edge.", "The moments are held in their order, which a real crystal may have lost at 300 K. Another order, even of nearly the same energy, can halve or double a heavy mass.", "These masses can depend strongly on the U, and with the same U two codes differed by a quarter in one of our tests. Real carriers in such a crystal may hop as small polarons, which are left out.", "Coordinates of k are in the reciprocal axes of the conventional cell.", "The remaining notes are on the crystal's structure and ground state.", "In our tests on oxides of divalent Mn or Ni, the gap in r²SCAN with a U was mostly too narrow, by up to 1.8 eV.", "r²SCAN+U can choose the wrong magnetic order, or give one to a crystal that really has none."], "caution": "Some of these results are doubtful; see the notes after them.", "structure": {"cell": {"a": 5.445, "b": 8.552, "c": 6.849}, "sites": [["Na", "4c", 0, 0.3136, 0.25], ["Mn", "4a", 0, 0, 0], ["P", "4c", 0, 0.6591, 0.25], ["O", "8f", 0, 0.2382, 0.5679], ["O", "8g", 0.232, 0.5517, 0.25]], "relaxed_in": "r²SCAN+U (U = 1.7 eV on Mn)", "starting_structure": "a calculated one from the Open Quantum Materials Database"}, "values": {"electron_mass_mₑ": 0.48, "electron_masses_by_direction_mₑ": {"along b": 0.48, "along c": 0.48, "along a": 0.49}, "electron_density_of_states_mass_mₑ": 0.48, "effective_density_of_conduction_states_at_300_K_per_cm3": 8.3e+18, "conduction_bottom_at": "Γ", "distance_to_the_next_conduction_band_of_its_spin_eV": 0.85, "hole_mass_mₑ": 6.1, "hole_masses_by_direction_mₑ": {"along a": 3.2, "along b": 8.7, "along c": 14}, "hole_density_of_states_mass_mₑ": 13, "effective_density_of_valence_states_at_300_K_per_cm3": 1.1e+21, "valence_top_at": "zone-boundary point k = (0.5, 0.5, 0.5)", "distance_to_the_next_valence_band_of_its_spin_eV": 0.29}, "ground_state": {"method": "r²SCAN+U", "program": "dft", "energy_above_hull_meV_per_atom": 12, "magnetic_order": "antiferromagnetic"}, "notes_on_the_results": {"notes": ["The remaining notes are on the crystal's structure and ground state.", "The crystal lies 12 meV per atom above another structure of this formula, one from the Materials Project in space group Pnma.", "In rougher runs, whose k-points may differ, another magnetic order lies only 2.2 meV per Mn above the one that is given, and has a gap in r²SCAN+U that is about 0.4 eV narrower."], "on_the_method": {"known_error": "We have no test on magnets or on bands as narrow as its holes', whose masses depend strongly on the functional and the U, and whose real carriers often hop as small polarons."}}, "run_times": {"this_property": ["r²SCAN+U single point with band energies, 5 runs (14 atoms, 240 k-points, spin-polarised): from 24 s (bands at 320 k-points) to 34 s (bands at 224 k-points) on 16 vCPUs (Intel Xeon), summing to 2.5 min.", "BoltzTraP2, band interpolation and Boltzmann transport (14 atoms, 6 bands, 578 irreducible k-points): 10 s on 4 vCPUs (AMD EPYC).", "Together these used 40 vCPU-minutes."]}}